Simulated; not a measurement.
{"series": "A surface atom desorbs with its end groups (the atom's end groups: F₂; the atom's bonds to the solid: 2; the earlier steps: 1 × HF; what leaves with it: F₂)", "what_changes": "the surface and its site", "about": "These values are gathered from the members' own records, and the series may have further members that aren't given here. A pair of members is compared in the methods that have both. The methods disagree on it if two put it in opposite orders, each by more than any stated margin, and it's otherwise too close to tell if one is within that margin. Signs are counted likewise. A percentage is null where the mean size is within the margin. Agreement between methods doesn't show that they're right.", "quantities": [{"quantity": "the barrier from the lowest earlier minimum on the surface to the saddle, in eV", "methods_and_checks": [{"for": ["Ge(110), with one H on each top Ge atom; site 1; (*Ge)(*GeH)GeF₂", "Si(110), with one H on each top Si atom; site 1; (*Si)(*SiH)SiF₂"], "about": "Plane-wave PAW DFT on slabs in VASP 6.6.1, with no zero-point terms. A learned potential proposed the structures, r²SCAN+rVV10 converged them, and any other method is a single point on those. Against seven measured activation energies of eliminations from silanes, halodisilanes and germanes in the gas, r²SCAN+rVV10 with zero-point terms was off by 0.18 eV on average (8%), and missed our mark on the changes between like reactions (0.28 eV off, or about 100% of their mean size). On those molecules ωB97M-V (7%) and CCSD(T) (5%) met our marks. Taking SiF₂, SiCl₂, GeCl₂ or GeBr₂ out of a whole dimer on a perfect (100) terrace needed about twice the energy that their measured desorption temperatures imply (2.1 eV or 93% more, for an assumed prefactor of 10¹⁴ per second), which missed our mark, so a real face probably loses them by another route. These checks, and any counts of repeated searches, are from calculations in our DFT code, another code. The quickest 26 of 28 steps that were searched afresh in both codes had the same sort of outcome, though in one a search found only a part of the path. Their r²SCAN+rVV10 barriers and other energies differed by a mean 0.018 eV (under 2%), and by at most 0.05 eV but for two reaction energies (0.13 and 0.28 eV), whose searches probably found different products. The other 2 weren't compared. RPBE has no dispersion term, so can put a state that dispersion binds, as it does a large adsorbed molecule, far too high. The methods' agreement is therefore also counted without it. A value “on a cluster” is a hybrid's on the slab, corrected to the named method on a cluster that is cut from it, and so isn't independent of that hybrid's."}, {"for": ["Ge(111), with one H on each top Ge atom; site 1; (*Ge)₂GeF₂"], "about": "Plane-wave PAW DFT on slabs in VASP 6.6.1, with no zero-point terms. A learned potential proposed the structures, r²SCAN+rVV10 converged them, and any other method is a single point on those. Against seven measured activation energies of eliminations from silanes, halodisilanes and germanes in the gas, r²SCAN+rVV10 with zero-point terms was off by 0.18 eV on average (8%), and missed our mark on the changes between like reactions (0.28 eV off, or about 100% of their mean size). On those molecules ωB97M-V (7%) and CCSD(T) (5%) met our marks. Taking SiF₂, SiCl₂, GeCl₂ or GeBr₂ out of a whole dimer on a perfect (100) terrace needed about twice the energy that their measured desorption temperatures imply (2.1 eV or 93% more, for an assumed prefactor of 10¹⁴ per second), which missed our mark, so a real face probably loses them by another route. These checks, and any counts of repeated searches, are from calculations in our DFT code, another code. The quickest 26 of 28 steps that were searched afresh in both codes had the same sort of outcome, though in one a search found only a part of the path. Their r²SCAN+rVV10 barriers and other energies differed by a mean 0.018 eV (under 2%), and by at most 0.05 eV but for two reaction energies (0.13 and 0.28 eV), whose searches probably found different products. The other 2 weren't compared. RPBE has no dispersion term, so can put a state that dispersion binds, as it does a large adsorbed molecule, far too high. The methods' agreement is therefore also counted without it."}], "members": [{"member": "Ge(110), with one H on each top Ge atom; site 1; (*Ge)(*GeH)GeF₂", "note": "Earlier steps pressed their atoms into a tight place, and the value includes the relief of any strain there.", "r²SCAN+rVV10": 1.61, "HSE06-D3(BJ)": 1.66, "rev-vdW-DF2": 1.21, "RPBE": 1.14, "ωB97M-V on a cluster": 1.74}, {"member": "Ge(111), with one H on each top Ge atom; site 1; (*Ge)₂GeF₂", "note": "Only a part of the step has a saddle."}, {"member": "Si(110), with one H on each top Si atom; site 1; (*Si)(*SiH)SiF₂", "note": "Earlier steps pressed their atoms into a tight place, and the value includes the relief of any strain there.", "r²SCAN+rVV10": 2.17, "HSE06-D3(BJ)": 2.2, "rev-vdW-DF2": 1.91, "RPBE": 1.9, "ωB97M-V on a cluster": 2.3}], "agreement": {"margin": 0.03, "all methods but RPBE and ωB97M-V on a cluster": {"on_each_member's_sign": {"agree": 2, "disagree": 0}, "on_each_pair's_order": {"agree": 1, "disagree": 0}}, "all methods": {"on_each_member's_sign": {"agree": 2, "disagree": 0}, "on_each_pair's_order": {"agree": 1, "disagree": 0}}, "HSE06-D3(BJ) against r²SCAN+rVV10": {"on_each_member's_sign": {"agree": 2, "disagree": 0}, "on_each_pair's_order": {"agree": 1, "disagree": 0}, "mean_difference": 0.04, "mean_absolute_difference_as_percent_of_the_mean_size": 2.1, "mean_absolute_difference_in_changes_between_members_as_percent_of_their_mean_size": 3.6}, "rev-vdW-DF2 against r²SCAN+rVV10": {"on_each_member's_sign": {"agree": 2, "disagree": 0}, "on_each_pair's_order": {"agree": 1, "disagree": 0}, "mean_difference": -0.33, "mean_absolute_difference_as_percent_of_the_mean_size": 17.5, "mean_absolute_difference_in_changes_between_members_as_percent_of_their_mean_size": 25.0}, "RPBE against r²SCAN+rVV10": {"on_each_member's_sign": {"agree": 2, "disagree": 0}, "on_each_pair's_order": {"agree": 1, "disagree": 0}, "mean_difference": -0.37, "mean_absolute_difference_as_percent_of_the_mean_size": 19.6, "mean_absolute_difference_in_changes_between_members_as_percent_of_their_mean_size": 35.7}, "ωB97M-V on a cluster against r²SCAN+rVV10": {"on_each_member's_sign": {"agree": 2, "disagree": 0}, "on_each_pair's_order": {"agree": 1, "disagree": 0}, "mean_difference": 0.13, "mean_absolute_difference_as_percent_of_the_mean_size": 6.9, "mean_absolute_difference_in_changes_between_members_as_percent_of_their_mean_size": 0.0}}}, {"quantity": "the largest rise on the whole way from the reactants to the products, any desorption included, in eV", "methods_and_checks": [{"for": ["Ge(110), with one H on each top Ge atom; site 1; (*Ge)(*GeH)GeF₂", "Si(110), with one H on each top Si atom; site 1; (*Si)(*SiH)SiF₂"], "about": "Plane-wave PAW DFT on slabs in VASP 6.6.1, with no zero-point terms. A learned potential proposed the structures, r²SCAN+rVV10 converged them, and any other method is a single point on those. Against seven measured activation energies of eliminations from silanes, halodisilanes and germanes in the gas, r²SCAN+rVV10 with zero-point terms was off by 0.18 eV on average (8%), and missed our mark on the changes between like reactions (0.28 eV off, or about 100% of their mean size). On those molecules ωB97M-V (7%) and CCSD(T) (5%) met our marks. Taking SiF₂, SiCl₂, GeCl₂ or GeBr₂ out of a whole dimer on a perfect (100) terrace needed about twice the energy that their measured desorption temperatures imply (2.1 eV or 93% more, for an assumed prefactor of 10¹⁴ per second), which missed our mark, so a real face probably loses them by another route. These checks, and any counts of repeated searches, are from calculations in our DFT code, another code. The quickest 26 of 28 steps that were searched afresh in both codes had the same sort of outcome, though in one a search found only a part of the path. Their r²SCAN+rVV10 barriers and other energies differed by a mean 0.018 eV (under 2%), and by at most 0.05 eV but for two reaction energies (0.13 and 0.28 eV), whose searches probably found different products. The other 2 weren't compared. RPBE has no dispersion term, so can put a state that dispersion binds, as it does a large adsorbed molecule, far too high. The methods' agreement is therefore also counted without it. A value “on a cluster” is a hybrid's on the slab, corrected to the named method on a cluster that is cut from it, and so isn't independent of that hybrid's."}, {"for": ["Ge(111), with one H on each top Ge atom; site 1; (*Ge)₂GeF₂"], "about": "Plane-wave PAW DFT on slabs in VASP 6.6.1, with no zero-point terms. A learned potential proposed the structures, r²SCAN+rVV10 converged them, and any other method is a single point on those. Against seven measured activation energies of eliminations from silanes, halodisilanes and germanes in the gas, r²SCAN+rVV10 with zero-point terms was off by 0.18 eV on average (8%), and missed our mark on the changes between like reactions (0.28 eV off, or about 100% of their mean size). On those molecules ωB97M-V (7%) and CCSD(T) (5%) met our marks. Taking SiF₂, SiCl₂, GeCl₂ or GeBr₂ out of a whole dimer on a perfect (100) terrace needed about twice the energy that their measured desorption temperatures imply (2.1 eV or 93% more, for an assumed prefactor of 10¹⁴ per second), which missed our mark, so a real face probably loses them by another route. These checks, and any counts of repeated searches, are from calculations in our DFT code, another code. The quickest 26 of 28 steps that were searched afresh in both codes had the same sort of outcome, though in one a search found only a part of the path. Their r²SCAN+rVV10 barriers and other energies differed by a mean 0.018 eV (under 2%), and by at most 0.05 eV but for two reaction energies (0.13 and 0.28 eV), whose searches probably found different products. The other 2 weren't compared. RPBE has no dispersion term, so can put a state that dispersion binds, as it does a large adsorbed molecule, far too high. The methods' agreement is therefore also counted without it."}], "members": [{"member": "Ge(110), with one H on each top Ge atom; site 1; (*Ge)(*GeH)GeF₂", "note": "Earlier steps pressed their atoms into a tight place, and the value includes the relief of any strain there.", "r²SCAN+rVV10": 1.61, "HSE06-D3(BJ)": 1.66, "rev-vdW-DF2": 1.21, "RPBE": 1.14, "ωB97M-V on a cluster": 1.74}, {"member": "Ge(111), with one H on each top Ge atom; site 1; (*Ge)₂GeF₂", "note": "Its own record lists a doubt.", "r²SCAN+rVV10": 2.2, "HSE06-D3(BJ)": 2.29, "rev-vdW-DF2": 1.44, "RPBE": 0.77}, {"member": "Si(110), with one H on each top Si atom; site 1; (*Si)(*SiH)SiF₂", "note": "Earlier steps pressed their atoms into a tight place, and the value includes the relief of any strain there.", "r²SCAN+rVV10": 2.17, "HSE06-D3(BJ)": 2.2, "rev-vdW-DF2": 1.91, "RPBE": 1.9, "ωB97M-V on a cluster": 2.3}], "agreement": {"margin": 0.03, "all methods but RPBE and ωB97M-V on a cluster": {"on_each_member's_sign": {"agree": 3, "disagree": 0}, "on_each_pair's_order": {"agree": 2, "disagree": 1}}, "all methods": {"on_each_member's_sign": {"agree": 3, "disagree": 0}, "on_each_pair's_order": {"agree": 1, "disagree": 2}}, "HSE06-D3(BJ) against r²SCAN+rVV10": {"on_each_member's_sign": {"agree": 3, "disagree": 0}, "on_each_pair's_order": {"agree": 2, "disagree": 0, "too_close_to_tell": 1}, "mean_difference": 0.0567, "mean_absolute_difference_as_percent_of_the_mean_size": 2.8, "mean_absolute_difference_in_changes_between_members_as_percent_of_their_mean_size": 10.2}, "rev-vdW-DF2 against r²SCAN+rVV10": {"on_each_member's_sign": {"agree": 3, "disagree": 0}, "on_each_pair's_order": {"agree": 2, "disagree": 0, "too_close_to_tell": 1}, "mean_difference": -0.473, "mean_absolute_difference_as_percent_of_the_mean_size": 23.7, "mean_absolute_difference_in_changes_between_members_as_percent_of_their_mean_size": 84.7}, "RPBE against r²SCAN+rVV10": {"on_each_member's_sign": {"agree": 3, "disagree": 0}, "on_each_pair's_order": {"agree": 1, "disagree": 1, "too_close_to_tell": 1}, "mean_difference": -0.723, "mean_absolute_difference_as_percent_of_the_mean_size": 36.3, "mean_absolute_difference_in_changes_between_members_as_percent_of_their_mean_size": 196.6}, "ωB97M-V on a cluster against r²SCAN+rVV10": {"on_each_member's_sign": {"agree": 2, "disagree": 0}, "on_each_pair's_order": {"agree": 1, "disagree": 0}, "mean_difference": 0.13, "mean_absolute_difference_as_percent_of_the_mean_size": 6.9, "mean_absolute_difference_in_changes_between_members_as_percent_of_their_mean_size": 0.0}}}, {"quantity": "the reaction energy, in eV", "methods_and_checks": [{"for": ["Ge(110), with one H on each top Ge atom; site 1; (*Ge)(*GeH)GeF₂", "Si(110), with one H on each top Si atom; site 1; (*Si)(*SiH)SiF₂"], "about": "Plane-wave PAW DFT on slabs in VASP 6.6.1, with no zero-point terms. A learned potential proposed the structures, r²SCAN+rVV10 converged them, and any other method is a single point on those. Against seven measured activation energies of eliminations from silanes, halodisilanes and germanes in the gas, r²SCAN+rVV10 with zero-point terms was off by 0.18 eV on average (8%), and missed our mark on the changes between like reactions (0.28 eV off, or about 100% of their mean size). On those molecules ωB97M-V (7%) and CCSD(T) (5%) met our marks. Taking SiF₂, SiCl₂, GeCl₂ or GeBr₂ out of a whole dimer on a perfect (100) terrace needed about twice the energy that their measured desorption temperatures imply (2.1 eV or 93% more, for an assumed prefactor of 10¹⁴ per second), which missed our mark, so a real face probably loses them by another route. These checks, and any counts of repeated searches, are from calculations in our DFT code, another code. The quickest 26 of 28 steps that were searched afresh in both codes had the same sort of outcome, though in one a search found only a part of the path. Their r²SCAN+rVV10 barriers and other energies differed by a mean 0.018 eV (under 2%), and by at most 0.05 eV but for two reaction energies (0.13 and 0.28 eV), whose searches probably found different products. The other 2 weren't compared. RPBE has no dispersion term, so can put a state that dispersion binds, as it does a large adsorbed molecule, far too high. The methods' agreement is therefore also counted without it. A value “on a cluster” is a hybrid's on the slab, corrected to the named method on a cluster that is cut from it, and so isn't independent of that hybrid's."}, {"for": ["Ge(111), with one H on each top Ge atom; site 1; (*Ge)₂GeF₂"], "about": "Plane-wave PAW DFT on slabs in VASP 6.6.1, with no zero-point terms. A learned potential proposed the structures, r²SCAN+rVV10 converged them, and any other method is a single point on those. Against seven measured activation energies of eliminations from silanes, halodisilanes and germanes in the gas, r²SCAN+rVV10 with zero-point terms was off by 0.18 eV on average (8%), and missed our mark on the changes between like reactions (0.28 eV off, or about 100% of their mean size). On those molecules ωB97M-V (7%) and CCSD(T) (5%) met our marks. Taking SiF₂, SiCl₂, GeCl₂ or GeBr₂ out of a whole dimer on a perfect (100) terrace needed about twice the energy that their measured desorption temperatures imply (2.1 eV or 93% more, for an assumed prefactor of 10¹⁴ per second), which missed our mark, so a real face probably loses them by another route. These checks, and any counts of repeated searches, are from calculations in our DFT code, another code. The quickest 26 of 28 steps that were searched afresh in both codes had the same sort of outcome, though in one a search found only a part of the path. Their r²SCAN+rVV10 barriers and other energies differed by a mean 0.018 eV (under 2%), and by at most 0.05 eV but for two reaction energies (0.13 and 0.28 eV), whose searches probably found different products. The other 2 weren't compared. RPBE has no dispersion term, so can put a state that dispersion binds, as it does a large adsorbed molecule, far too high. The methods' agreement is therefore also counted without it."}], "members": [{"member": "Ge(110), with one H on each top Ge atom; site 1; (*Ge)(*GeH)GeF₂", "note": "Earlier steps pressed their atoms into a tight place, and the value includes the relief of any strain there.", "r²SCAN+rVV10": 1.32, "HSE06-D3(BJ)": 1.36, "rev-vdW-DF2": 0.74, "RPBE": -0.11, "ωB97M-V on a cluster": 1.17}, {"member": "Ge(111), with one H on each top Ge atom; site 1; (*Ge)₂GeF₂", "note": "Its own record lists a doubt.", "r²SCAN+rVV10": 2.2, "HSE06-D3(BJ)": 2.29, "rev-vdW-DF2": 1.44, "RPBE": 0.72}, {"member": "Si(110), with one H on each top Si atom; site 1; (*Si)(*SiH)SiF₂", "note": "Earlier steps pressed their atoms into a tight place, and the value includes the relief of any strain there.", "r²SCAN+rVV10": 1.99, "HSE06-D3(BJ)": 2.06, "rev-vdW-DF2": 1.54, "RPBE": 0.76, "ωB97M-V on a cluster": 1.73}], "agreement": {"margin": 0.03, "all methods but RPBE and ωB97M-V on a cluster": {"on_each_member's_sign": {"agree": 3, "disagree": 0}, "on_each_pair's_order": {"agree": 2, "disagree": 1}}, "all methods": {"on_each_member's_sign": {"agree": 2, "disagree": 1}, "on_each_pair's_order": {"agree": 2, "disagree": 1}}, "HSE06-D3(BJ) against r²SCAN+rVV10": {"on_each_member's_sign": {"agree": 3, "disagree": 0}, "on_each_pair's_order": {"agree": 3, "disagree": 0}, "mean_difference": 0.0667, "mean_absolute_difference_as_percent_of_the_mean_size": 3.6, "mean_absolute_difference_in_changes_between_members_as_percent_of_their_mean_size": 5.7}, "rev-vdW-DF2 against r²SCAN+rVV10": {"on_each_member's_sign": {"agree": 3, "disagree": 0}, "on_each_pair's_order": {"agree": 2, "disagree": 1}, "mean_difference": -0.597, "mean_absolute_difference_as_percent_of_the_mean_size": 32.5, "mean_absolute_difference_in_changes_between_members_as_percent_of_their_mean_size": 35.2}, "RPBE against r²SCAN+rVV10": {"on_each_member's_sign": {"agree": 2, "disagree": 1}, "on_each_pair's_order": {"agree": 2, "disagree": 1}, "mean_difference": -1.38, "mean_absolute_difference_as_percent_of_the_mean_size": 75.1, "mean_absolute_difference_in_changes_between_members_as_percent_of_their_mean_size": 28.4}, "ωB97M-V on a cluster against r²SCAN+rVV10": {"on_each_member's_sign": {"agree": 2, "disagree": 0}, "on_each_pair's_order": {"agree": 1, "disagree": 0}, "mean_difference": -0.205, "mean_absolute_difference_as_percent_of_the_mean_size": 12.4, "mean_absolute_difference_in_changes_between_members_as_percent_of_their_mean_size": 16.4}}}]}